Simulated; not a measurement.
{"step": "MoO2(acac)2* → MoO2(acac)* + acac*", "covered_by": "Si*, 20 in the cell, or 11.4 a nm²", "abbreviations": {"acac": "acetylacetonate, C5H7O2"}, "face": "Mo(110)", "about": "Part of a network of reactions for the thermal atomic layer deposition of Mo on itself. The slab was cut from the crystal at rev-vdW-DF2's lattice (a = 3.149 Å), and is 6.7 Å thick, with its lowest 50% of atoms held. In rev-vdW-DF2's tests of this slab with Cl, CO and an adatom, a finer k-mesh than the energies' moved an energy of adsorption by up to 0.03 eV (1.5%), a wider cell (where the site was the same) by 0.02 eV (0.8%), and more held layers by 0.02 eV (0.9%), where the percentages are of those energies' mean size. ", "method": "Plane-wave PAW DFT in our DFT code. rev-vdW-DF2 made the structures and vibrations, from starts that learned potentials proposed, and r²SCAN+rVV10, optB88-vdW and RPBE are single points on those structures. optB88-vdW is close kin to rev-vdW-DF2, so their agreement shows little. RPBE has no dispersion, so it binds large fragments too weakly, to the slab and to each other. A star marks what is adsorbed. Energies are electronic, with no zero-point energy unless they say so. PET-MAD ran with D3 dispersion. The slab is Mo100, with its lowest 50 atoms held, in a cell of 1.75 nm² by 27.5 Å, with a dipole correction. Its k-mesh is 2×2 shifted for structures and 3×3 for energies, which are extrapolated from a Gaussian smearing of 0.2 eV. Each energy had a search for lower electronic states. rev-vdW-DF2's also tested for a magnet, and the other methods have spin only where it found one. In a bond or a structure the slab's atoms are marked (s) and the layer's (l), and z is from the slab's highest atom under the layer alone. Atoms count as bonded within 1.22 times the sum of their covalent radii plus 0.1 Å, and hollows of different stacking aren't told apart. Wavenumbers are with the slab held still, so by the reduced mass the stretch of a bond to one of its atoms is too low, by up to about half where that atom is much the lighter. The layer is held still too, so the stretch of a heavy atom's bond to one of its light atoms can be several times too low. The layer serves as the surface. Its atoms stay near their places in the lowest arrangement found in which all touch the slab, and none of the slab's moves by over about 1.8 Å. Each energy is taken against that layer alone. Whatever the equation names is added to the whole layer. Whether such a layer would form, or last at a process's temperature, isn't tested here. Each reactant and product is at its lowest found, in a cell of its own with the whole layer. But MoO2(acac)2* was sought by landing the free molecule, so a lower form may lie behind a barrier. A path may pass through such a form, and the values still count from the given one.", "the_layer_alone_in_rev-vdW-DF2": {"copies_by_their_bonds": {"Si to 3 Mo": 12, "Si to 4 Mo": 8}, "contacts_of_bonding_length_between_copies": {"Si–Si": 28}}, "search": "The learned potential PET-MAD began 64 scans, and refined the lowest. DFT tried 1 of its lowest paths, and a lower one may exist. Moves between sites are taken to be faster than the step.", "known_errors": ["Against 15 barriers of small molecules on Ru, Rh, Ir and NiAl, derived from measurements (three are those of functionals that match molecular beams, one of them RPBE), the mean absolute error was 0.41 eV (46% of the mean size) in rev-vdW-DF2, 0.50 (55%) in r²SCAN+rVV10, 0.35 (39%) in optB88-vdW and 0.16 (18%) in RPBE. On average rev-vdW-DF2 put the 7 from the gas 0.56 eV (77%) too low, the 5 splittings on the surface 0.29 eV (31%) too low and the 3 recombinations 0.28 eV (22%) too high. In rev-vdW-DF2, 29 differences between them of over 0.2 eV (0.87 on average) were 58% off, and 86% had the right sign. So rev-vdW-DF2 missed our pass mark (0.2 eV and 25%, with differences under 50% off and 85% right in sign). RPBE met it. Trends between faces are barely tested. No measured case had a halogen, a precursor or a large ligand, or was on Mo or a silicide.", "In all 26 whole reactions that were checked against tabulated enthalpies (of metal halides, carbonyls and RuO₄), all four methods put the way from the gaseous precursor to the film too far uphill, by a mean 1.6 to 1.9 eV a molecule (47% to 57% of the mean size). Their spread doesn't show this error, and how it's shared among the steps is unknown.", "That check is of clean faces. Among spectators only two values were checked, water's binding among O on Ru and CO's barrier to burning among O on Rh (with 0.44 of a layer, against the measured 0.5), and the mean absolute error was 0.18 eV (20% of the mean size) in rev-vdW-DF2, 0.33 (37%) in r²SCAN+rVV10, 0.18 (21%) in optB88-vdW and 0.27 (30%) in RPBE. These are too few for a pass.", "A lower arrangement may exist. A fragment that is no step's reactant has seldom had such a start.", "Of 161 random states and tops on covered faces, a search twice as long from another seed found one lower by over 0.1 eV for 29 (18%), by 1.12 eV at most, and only a higher one for 25. It found one for 1 of the 2 that had none.", "In 14 random cases with no spin in the narrower cells, VASP's r²SCAN+rVV10 gave the saddles' heights over their two ends within 0.008 eV of this program's on average (1.0% of their mean size), and 0.04 eV at worst."], "outcome": "The top is a saddle that was converged on DFT's forces, with a negative curvature along its mode. DFT relaxations from its two sides gave the structures before and after it. Those could stop at 0.05 eV/Å, so either may be a shelf and no true minimum. It's the highest point of a path of several stages, not all of which DFT followed. The reactants are still whole on both sides of this saddle, so it only changes how they're bound. ", "top_above_the_reactants_eV": {"covered": {"rev-vdW-DF2": 0.99, "r²SCAN+rVV10": 0.98, "optB88-vdW": 1.05, "RPBE": 1.8, "range": "0.82 eV, 68% of their mean size (0.07 eV without RPBE)"}}, "top_above_the_free_molecule_eV": {"covered": {"rev-vdW-DF2": -2.15, "r²SCAN+rVV10": -2.92, "optB88-vdW": -2.3, "RPBE": 0.18, "range": "3.10 eV, 164% of their mean size (0.77 eV without RPBE)", "signs": "differ, but only by RPBE's"}, "clean": {"rev-vdW-DF2": -5.96, "r²SCAN+rVV10": -6.57, "optB88-vdW": -5.92, "RPBE": -2.52}}, "rise_of_the_top_from_the_clean_face_eV": {"rev-vdW-DF2": 3.8, "r²SCAN+rVV10": 3.65, "optB88-vdW": 3.62, "RPBE": 2.69, "range": "1.11 eV, 32% of their mean size (0.18 eV without RPBE)", "signs": "agree"}, "rates": {"about": "By transition-state theory, at kT/h over the highest in free energy of the top and the two sides, with no tunnelling, diffusion or count of equivalent paths. Where two fragments meet, a constant is per site, and is to be multiplied by both coverages. The adsorbate's atoms vibrate harmonically on a rigid slab, with imaginary modes and those under 50 cm⁻¹ raised to that, which understates the entropy of what is loosely bound. They leave out the layer's own vibrations and the entropy of its arrangements. The products apart have no energy here, so no rise to them is counted.", "°C": [200, 300, 400], "forward": {"rev-vdW-DF2_zero_point_change_to_the_top_eV": -0.04, "rev-vdW-DF2_prefactor_over_the_top_at_300_°C_per_s": "1.0e+12", "log10_rate_constant_per_s": {"rev-vdW-DF2": [1.9, 3.7, 4.9], "r²SCAN+rVV10": [2.0, 3.7, 5.0], "optB88-vdW": [1.2, 3.1, 4.5], "RPBE": [-6.7, -3.4, -1.1], "range": [8.7, 7.1, 6.1], "range_without_RPBE": [0.8, 0.6, 0.5]}}, "from_the_gas": {"about": "Of an ideal gas that is trapped at every collision, and then either leaves or takes this step, on 15 sites a nm².", "collisions_per_site_and_s_at_10_Pa": [4500.0, 4100.0, 3700.0], "log10_chance_per_collision": {"rev-vdW-DF2": [0.0, 0.0, 0.0], "r²SCAN+rVV10": [0.0, 0.0, 0.0], "optB88-vdW": [0.0, 0.0, 0.0], "RPBE": [-9.7, -9.4, -9.1], "range": [9.7, 9.4, 9.1], "range_without_RPBE": [0.0, 0.0, 0.0]}}}, "in_rev-vdW-DF2": {"apart": {"MoO2(acac)2*": "O to 1 Si (×2)"}, "along_the_path": {"before": {"eV_against_the_top_on_the_structures_mesh": -0.33, "parting_Mo1–O29_Å": 2.06, "bonded": "O to 1 Si (×3)"}, "top": {"eV_against_the_top_on_the_structures_mesh": 0.0, "parting_Mo1–O29_Å": 2.17, "bonded": "O to 1 Si (×3)"}, "after": {"eV_against_the_top_on_the_structures_mesh": -0.05, "parting_Mo1–O29_Å": 2.31, "bonded": "Mo to 1 Si; O to 1 Si (×3)"}}, "at_the_top": {"bonds_to_the_slab_Å": {"O21–Si(l)": [1.7], "O29–Si(l)": [1.79], "O30–Si(l)": [1.63]}, "own_bonds_Å": {"C2–C6": 1.49, "Mo1–O7": 2.01, "C6–O7": 1.3, "C6–C8": 1.4, "C8–C10": 1.4, "C10–C11": 1.49, "Mo1–O15": 2.03, "C10–O15": 1.3, "C16–C20": 1.49, "C20–O21": 1.36, "C20–C22": 1.39, "C22–C24": 1.39, "C24–C25": 1.48, "Mo1–O29": 2.17, "C24–O29": 1.41, "Mo1–O30": 1.94, "Mo1–O31": 1.68}, "bader_charge_e": -1.76, "bader_charges_e": {"Mo1": 2.3, "C2": 0.02, "C6": 0.71, "O7": -1.11, "C8": -0.02, "C10": 0.7, "C11": 0.01, "O15": -1.14, "C16": 0.03, "C20": 0.56, "O21": -1.36, "C22": 0.01, "C24": 0.42, "C25": 0.02, "O29": -1.33, "O30": -1.37, "O31": -0.73}, "work_function_eV": {"the_layer_alone": 5.12, "with_it": 4.1}, "moment_of_the_cell_μB": 0.24, "wavenumbers_cm-1": "40i 41 49 59 70 80 90 102 106 109 120 121 126 133 150 158 168 172 178 203 213 231 242 251 279 288 345 355 383 409 413 424 456 466 513 529 561 580 603 630 661 750 786 826 829 890 932 941 961 971 987 991 998 1007 1010 1010 1017 1101 1169 1194 1266 1272 1322 1328 1343 1346 1349 1359 1396 1399 1401 1409 1414 1417 1425 1440 1485 1512 1522 2872 2887 2909 2940 2953 2964 2988 2992 3035 3040 3052 3055 3088 3117", "structure_Å": "Mo1 0.00 0.00 4.83; C2 -1.76 -3.85 5.75; H3 -2.79 -4.24 5.82; H4 -1.22 -4.08 6.69; H5 -1.22 -4.34 4.93; C6 -1.75 -2.37 5.53; O7 -0.58 -1.88 5.24; C8 -2.90 -1.60 5.66; H9 -3.84 -2.11 5.86; C10 -2.93 -0.20 5.60; C11 -4.20 0.57 5.81; H12 -4.45 1.08 4.87; H13 -5.03 -0.08 6.10; H14 -4.04 1.34 6.58; O15 -1.89 0.53 5.36; C16 4.20 3.63 4.77; H17 4.77 3.99 3.89; H18 4.02 4.48 5.44; H19 4.84 2.89 5.28; C20 2.93 3.00 4.33; O21 3.09 1.89 3.56; C22 1.67 3.49 4.66; H23 1.67 4.40 5.26; C24 0.42 2.98 4.37; C25 -0.87 3.63 4.73; H26 -0.69 4.48 5.39; H27 -1.38 4.00 3.82; H28 -1.56 2.92 5.21; O29 0.31 1.78 3.63; O30 1.20 -0.77 3.52; O31 0.92 0.44 6.16; Si(l) 3.07 1.91 1.86; Si(l) 0.32 1.88 1.84; Si(l) 1.23 -0.87 1.89"}}, "notes": ["MoO2(acac)2* is bound differently on the clean face (Mo to 4 Mo; C to 1 Mo (×2); C to 3 Mo; H to 1 Mo; O to 1 Mo; O to 3 Mo (×2)), so the two faces' values are of unlike states.", "MoO2(acac)2* is taken as it lands from the gas, with no full bond from its Mo to the slab. A form with one may be much lower, and may be the one in which it lands on another face.", "The two faces' tops are bound in unlike ways, so their difference includes a change of path."], "doubts": ["Some of these results are doubtful; see the notes after them."], "notes_on_the_results": {"doubts": ["In rev-vdW-DF2 1 of 4 starts of MoO2(acac)2* on the clean face didn't stay as they were. The lowest of those became MoO(acac)2* + O*, 0.04 eV below the given state, which may be short-lived."]}, "run_times": ["a search for a fragment's layers with the learned potential PET-MAD (137 atoms): 3,176 s on 16 vCPUs (AMD EPYC).", "anneals by molecular dynamics, and relaxations with a learned potential, and not DFT (120 atoms): 84 s on one shared H100.", "relaxations with a learned potential, and not DFT (120 atoms): 1 s on one shared H100.", "rev-vdW-DF2 relaxation of a slab in our DFT code, 5 runs (120 atoms): 150 to 505 s each on 16 vCPUs (AMD EPYC, Intel Xeon).", "rev-vdW-DF2 single point on a slab in our DFT code, with a search for lower electronic states, 2 runs (120 atoms): 117 to 469 s each on 16 vCPUs (AMD EPYC).", "a search for a fragment's poses with the learned potential PET-MAD (151 atoms): 3,599 s on 16 vCPUs (Intel Xeon).", "a search for a step's saddles with the learned potential PET-MAD, 3 runs (151 atoms): 1,675 to 8,213 s each on 16 vCPUs (AMD EPYC, Intel Xeon).", "rev-vdW-DF2 search for a saddle and its ends in our DFT code, with the learned potential PET-MAD choosing the steps (151 atoms): 18,747 s on 16 vCPUs (Intel Xeon).", "a run of our DFT code that needed more memory (120 atoms): 392 s on 16 vCPUs (Intel Xeon).", "rev-vdW-DF2 single point on a slab in our DFT code, with a search for lower electronic states, 2 runs (120 to 151 atoms): 295 to 299 s each on 32 vCPUs (AMD EPYC).", "r²SCAN+rVV10 single point on a slab in our DFT code, with a search for lower electronic states (120 atoms): 321 s on 16 vCPUs (AMD EPYC).", "optB88-vdW single point on a slab in our DFT code, with a search for lower electronic states (120 atoms): 171 s on 16 vCPUs (AMD EPYC).", "RPBE single point on a slab in our DFT code, with a search for lower electronic states (120 atoms): 98 s on 16 vCPUs (AMD EPYC).", "r²SCAN+rVV10 single point on a slab in our DFT code, with a search for lower electronic states (151 atoms): 736 s on 32 vCPUs (Intel Xeon).", "optB88-vdW single point on a slab in our DFT code, with a search for lower electronic states (151 atoms): 263 s on 32 vCPUs (AMD EPYC).", "RPBE single point on a slab in our DFT code, with a search for lower electronic states (151 atoms): 331 s on 32 vCPUs (AMD EPYC).", "rev-vdW-DF2 force constants of an adsorbate by finite differences in our DFT code, 6 runs (151 atoms): 3,141 to 7,732 s each on 16 vCPUs (AMD EPYC, Intel Xeon)."]}